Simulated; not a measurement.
{"formula": "C36H34N2NiO6", "space_group": "P-1", "property": "electric field gradients and quadrupole couplings", "method": {"name": "r²SCAN+rVV10", "program": "our DFT code", "known_error": "In our tests on 74 crystals, none a known magnet or with a U, 83 quadrupole couplings lay typically 10% from the measured ones, but small ones can be far off, and in four salts with nearly degenerate d orbitals Fe's Mössbauer splittings were mostly 1.6 to 3 times too large."}, "notes": ["The gradients are for atoms at rest. Vzz is the tensor's principal value of largest size. A coupling is the size of eQVzz/h, for the isotope's tabulated quadrupole moment Q (Stone, IAEA, INDC(NDS)-0833, 2021). A site's number counts its element's sites in the structure's order.", "The gradient at Ni is less sure than the known error says. In our repeats of gradients over 0.3 × 10²¹ V/m² that passed our other checks, our DFT code's and VASP's sizes differed by over a quarter at 17 of 48 sites of Ni and 12 of 44 of Ir, against 4% of all others.", "The gradients are those of the magnetic state, whose order, uneven filling of the orbitals or slight distortion can give a site a gradient or an asymmetry that the structure's symmetry forbids. Where it makes a site's atoms differ, the largest is given. An NQR line leaves out the hyperfine field of that order, which would split it.", "Our tests had no ²H, and no ¹⁴N in a molecule. Where water or a CH₃, NH₃ or NH₄ group turns, a measured coupling is an average, and can be far smaller.", "The remaining notes are on the crystal's structure and ground state.", "Without a U, the gap in r²SCAN+rVV10 of a compound with moments on an open d shell can be several times too narrow.", "r²SCAN+rVV10 can choose the wrong magnetic order, or give one to a crystal that really has none."], "caution": "Some of these results are doubtful; see the notes after them.", "structure": {"cell": {"a": 6.087, "b": 7.267, "c": 17.142, "alpha": 98.08, "beta": 96.13, "gamma": 95.54}, "sites": [["N", "2i", 0.3899, 0.3959, 0.9136], ["H", "2i", 0.0294, 0.9046, 0.2555], ["H", "2i", 0.023, 0.7043, 0.5196], ["H", "2i", 0.0323, 0.3516, 0.2348], ["H", "2i", 0.1448, 0.5638, 0.9467], ["H", "2i", 0.2006, 0.5584, 0.8469], ["H", "2i", 0.1867, 0.7262, 0.679], ["H", "2i", 0.2293, 0.5428, 0.3583], ["H", "2i", 0.2788, 0.317, 0.7201], ["H", "2i", 0.2819, 0.4866, 0.0854], ["H", "2i", 0.3359, 0.0281, 0.3629], ["H", "2i", 0.3269, 0.9274, 0.4959], ["H", "2i", 0.3253, 0.7349, 0.1047], ["H", "2i", 0.3245, 0.3332, 0.4634], ["H", "2i", 0.393, 0.6863, 0.9244], ["H", "2i", 0.395, 0.1307, 0.9402], ["H", "2i", 0.3819, 0.9116, 0.8037], ["H", "2i", 0.4124, 0.6003, 0.1794], ["Ni", "1a", 0, 0, 0], ["C", "2i", 0.028, 0.8612, 0.3136], ["C", "2i", 0.0213, 0.7497, 0.462], ["C", "2i", 0.1453, 0.2644, 0.6728], ["C", "2i", 0.1532, 0.3219, 0.5981], ["C", "2i", 0.1931, 0.1159, 0.1302], ["C", "2i", 0.1995, 0.9316, 0.374], ["C", "2i", 0.1946, 0.8748, 0.4482], ["C", "2i", 0.2022, 0.3338, 0.2551], ["C", "2i", 0.2749, 0.5604, 0.9079], ["C", "2i", 0.2955, 0.2487, 0.9402], ["C", "2i", 0.3112, 0.2083, 0.2081], ["C", "2i", 0.3124, 0.4405, 0.3238], ["C", "2i", 0.3425, 0.4487, 0.5835], ["C", "2i", 0.3581, 0.7087, 0.698], ["C", "2i", 0.395, 0.6073, 0.1158], ["C", "2i", 0.4111, 0.44, 0.5102], ["C", "2i", 0.4644, 0.5767, 0.6526], ["C", "2i", 0.4685, 0.8151, 0.7673], ["O", "2i", 0.0117, 0.8683, 0.8861], ["O", "2i", 0.1082, 0.2434, 0.9643], ["O", "2i", 0.2968, 0.0293, 0.0788]], "relaxed_in": "r²SCAN+rVV10", "starting_structure": "a measured one from the Crystallography Open Database"}, "values": {"sites": {"N": {"Vzz_1e21_V_per_m2": -6.98, "asymmetry": 0.1, "Vzz_axis": "at 88° to its shortest bond (to C)", "isotope": "14N", "quadrupole_coupling_size_MHz": 3.45, "highest_NQR_line_MHz": 2.67}, "H1": {"Vzz_1e21_V_per_m2": 2.87, "asymmetry": 0.06, "isotope": "2H", "quadrupole_coupling_size_MHz": 0.198, "highest_NQR_line_MHz": 0.152}, "H2": {"Vzz_1e21_V_per_m2": 2.89, "asymmetry": 0.07, "isotope": "2H", "quadrupole_coupling_size_MHz": 0.2, "highest_NQR_line_MHz": 0.153}, "H3": {"Vzz_1e21_V_per_m2": 2.91, "asymmetry": 0.03, "isotope": "2H", "quadrupole_coupling_size_MHz": 0.201, "highest_NQR_line_MHz": 0.152}, "H4": {"Vzz_1e21_V_per_m2": 2.75, "asymmetry": 0.06, "isotope": "2H", "quadrupole_coupling_size_MHz": 0.19, "highest_NQR_line_MHz": 0.145}, "H5": {"Vzz_1e21_V_per_m2": 2.8, "asymmetry": 0.06, "isotope": "2H", "quadrupole_coupling_size_MHz": 0.194, "highest_NQR_line_MHz": 0.148}, "H6": {"Vzz_1e21_V_per_m2": 2.86, "asymmetry": 0.06, "isotope": "2H", "quadrupole_coupling_size_MHz": 0.198, "highest_NQR_line_MHz": 0.151}, "H7": {"Vzz_1e21_V_per_m2": 2.84, "asymmetry": 0.06, "isotope": "2H", "quadrupole_coupling_size_MHz": 0.196, "highest_NQR_line_MHz": 0.15}, "H8": {"Vzz_1e21_V_per_m2": 2.9, "asymmetry": 0.07, "isotope": "2H", "quadrupole_coupling_size_MHz": 0.2, "highest_NQR_line_MHz": 0.154}, "H9": {"Vzz_1e21_V_per_m2": 2.69, "asymmetry": 0.08, "isotope": "2H", "quadrupole_coupling_size_MHz": 0.186, "highest_NQR_line_MHz": 0.143}, "H10": {"Vzz_1e21_V_per_m2": 2.86, "asymmetry": 0.06, "isotope": "2H", "quadrupole_coupling_size_MHz": 0.198, "highest_NQR_line_MHz": 0.151}, "H11": {"Vzz_1e21_V_per_m2": 2.91, "asymmetry": 0.07, "isotope": "2H", "quadrupole_coupling_size_MHz": 0.201, "highest_NQR_line_MHz": 0.154}, "H12": {"Vzz_1e21_V_per_m2": 2.65, "asymmetry": 0.09, "isotope": "2H", "quadrupole_coupling_size_MHz": 0.183, "highest_NQR_line_MHz": 0.141}, "H13": {"Vzz_1e21_V_per_m2": 2.83, "asymmetry": 0.07, "isotope": "2H", "quadrupole_coupling_size_MHz": 0.195, "highest_NQR_line_MHz": 0.15}, "H14": {"Vzz_1e21_V_per_m2": 2.71, "asymmetry": 0.07, "isotope": "2H", "quadrupole_coupling_size_MHz": 0.188, "highest_NQR_line_MHz": 0.144}, "H15": {"Vzz_1e21_V_per_m2": 2.47, "asymmetry": 0.08, "isotope": "2H", "quadrupole_coupling_size_MHz": 0.17, "highest_NQR_line_MHz": 0.131}, "H16": {"Vzz_1e21_V_per_m2": 2.84, "asymmetry": 0.05, "isotope": "2H", "quadrupole_coupling_size_MHz": 0.197, "highest_NQR_line_MHz": 0.15}, "H17": {"Vzz_1e21_V_per_m2": 2.72, "asymmetry": 0.08, "isotope": "2H", "quadrupole_coupling_size_MHz": 0.188, "highest_NQR_line_MHz": 0.145}, "Ni": {"Vzz_1e21_V_per_m2": 3.48, "asymmetry": 0.83, "isotope": "61Ni", "quadrupole_coupling_size_MHz": 13.6, "highest_NQR_line_MHz": 7.55}, "C1": {"Vzz_1e21_V_per_m2": 3.03, "asymmetry": 0.14}, "C2": {"Vzz_1e21_V_per_m2": 2.76, "asymmetry": 0.18}, "C3": {"Vzz_1e21_V_per_m2": 2.78, "asymmetry": 0.2}, "C4": {"Vzz_1e21_V_per_m2": 2.67, "asymmetry": 0.37}, "C5": {"Vzz_1e21_V_per_m2": 3.53, "asymmetry": 0.37}, "C6": {"Vzz_1e21_V_per_m2": 2.98, "asymmetry": 0.11}, "C7": {"Vzz_1e21_V_per_m2": 2.97, "asymmetry": 0.17}, "C8": {"Vzz_1e21_V_per_m2": 3.38, "asymmetry": 0.08}, "C9": {"Vzz_1e21_V_per_m2": 3.35, "asymmetry": 0.24}, "C10": {"Vzz_1e21_V_per_m2": 3.53, "asymmetry": 0.65}, "C11": {"Vzz_1e21_V_per_m2": 2.36, "asymmetry": 0.48}, "C12": {"Vzz_1e21_V_per_m2": 3.03, "asymmetry": 0.14}, "C13": {"Vzz_1e21_V_per_m2": 2.19, "asymmetry": 0.64}, "C14": {"Vzz_1e21_V_per_m2": 2.77, "asymmetry": 0.12}, "C15": {"Vzz_1e21_V_per_m2": 3.42, "asymmetry": 0.23}, "C16": {"Vzz_1e21_V_per_m2": 2.65, "asymmetry": 0.24}, "C17": {"Vzz_1e21_V_per_m2": 2.92, "asymmetry": 0.31}, "C18": {"Vzz_1e21_V_per_m2": 3.34, "asymmetry": 0.04}, "O1": {"Vzz_1e21_V_per_m2": -9.7, "asymmetry": 0.84, "isotope": "17O", "quadrupole_coupling_size_MHz": 6.01, "highest_NQR_line_MHz": 1.63}, "O2": {"Vzz_1e21_V_per_m2": -11.1, "asymmetry": 0.84, "isotope": "17O", "quadrupole_coupling_size_MHz": 6.84, "highest_NQR_line_MHz": 1.86}, "O3": {"Vzz_1e21_V_per_m2": -9.57, "asymmetry": 0.89, "isotope": "17O", "quadrupole_coupling_size_MHz": 5.92, "highest_NQR_line_MHz": 1.59}}}, "ground_state": {"method": "r²SCAN+rVV10", "program": "our DFT code", "energy_above_hull_meV_per_atom": 165, "magnetic_order": "ferromagnetic", "kind_of_order_is_decided_in_this_method": false}, "notes_on_the_results": {"notes": ["By Löwdin's projections, N's p orbital along the axis of Vzz holds 1.52 electrons, and the two across it 1.18 each on average. These counts move charge from anions to cations, so they compare only between sites with like neighbours, and to about 0.03 electron. In our tests such counts followed large changes of a gradient, but not always those of about 10%.", "Where the asymmetry is near 1, Vzz's sign and axis say little.", "The remaining notes are on the crystal's structure and ground state.", "The magnetic order is undecided, since the lowest states are too close to rank with confidence."]}, "run_times": {"this_property": ["Our DFT code, r²SCAN+rVV10 single point with electric field gradients (79 atoms, 60 k-points, spin-polarised): 1.8 min on 16 vCPUs (AMD EPYC).", "Our DFT code, r²SCAN+rVV10 single point (79 atoms, 60 k-points, spin-polarised): 2.6 min on 16 vCPUs (AMD EPYC).", "Together these used 69 vCPU-minutes."]}}